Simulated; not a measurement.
{"formula": "C16H12BrNO", "space_group": "P-1", "property": "effective masses", "method": {"name": "r²SCAN+rVV10 without spin–orbit coupling or phonons, as the bare bands' conductivity masses, averaged over each edge's carriers at 300 K", "program": "The DFT code and BoltzTraP2 26.3.1"}, "notes": ["A carrier's mass is the harmonic mean over directions.", "The distance to the next band is the least at one k-point, among the states within 0.1 eV of the edge.", "A density-of-states mass gives the effective density of states at 300 K, and can lie under the conductivity mass where a band isn't parabolic.", "Values are capped at 50 mₑ. A heavier mass is only rough, and the interpolation's noise can make it far too light.", "The remaining notes are on the crystal's structure and ground state.", "In a crystal of molecules, the gap in r²SCAN+rVV10 was typically 35 to 45% narrower than by G₀W₀ in our tests."], "values": {"electron_mass_mₑ": 6.5, "electron_masses_by_direction_mₑ": {"at 4° from a": 2.9, "at 3° from b": 9.0, "at 2° from the normal to the ab plane": "over 50"}, "electron_density_of_states_mass_mₑ": 4.5, "effective_density_of_conduction_states_at_300_K_per_cm3": 2.4e+20, "conduction_bottom_at": "Γ", "distance_to_the_next_conduction_band_eV": 0.12, "hole_mass_mₑ": 7.6, "hole_masses_by_direction_mₑ": {"at 15° from a": 4.2, "at 5° from the normal to the ab plane": 9.2, "at 12° from b": 20}, "hole_density_of_states_mass_mₑ": 4.8, "effective_density_of_valence_states_at_300_K_per_cm3": 2.7e+20, "valence_top_at": "Γ", "distance_to_the_next_valence_band_eV": 0.13}, "structure": {"cell": {"a": 4.43, "b": 9.414, "c": 14.883, "alpha": 88.54, "beta": 84.26, "gamma": 87.63}, "sites": [["C", "2i", 0.0031, 0.2543, 0.0489], ["C", "2i", 0.066, 0.7539, 0.7891], ["C", "2i", 0.0857, 0.7803, 0.4008], ["C", "2i", 0.0923, 0.9582, 0.6744], ["C", "2i", 0.1305, 0.8061, 0.8718], ["C", "2i", 0.1315, 0.3573, 0.2115], ["C", "2i", 0.1334, 0.9627, 0.28], ["C", "2i", 0.1575, 0.1338, 0.5521], ["C", "2i", 0.1739, 0.649, 0.4381], ["C", "2i", 0.198, 0.3661, 0.0488], ["C", "2i", 0.212, 0.8137, 0.7018], ["C", "2i", 0.2273, 0.8286, 0.3168], ["C", "2i", 0.2612, 0.4174, 0.1313], ["C", "2i", 0.3994, 0.5647, 0.3932], ["C", "2i", 0.4568, 0.3875, 0.6898], ["C", "2i", 0.4594, 0.7417, 0.2726], ["H", "2i", 0.0591, 0.6161, 0.5025], ["H", "2i", 0.182, 0.3983, 0.2756], ["H", "2i", 0.184, 0.7417, 0.6468], ["H", "2i", 0.2432, 0.0021, 0.2165], ["H", "2i", 0.2856, 0.8917, 0.8742], ["H", "2i", 0.2961, 0.412, 0.9858], ["H", "2i", 0.2763, 0.4525, 0.7247], ["H", "2i", 0.407, 0.9449, 0.5629], ["H", "2i", 0.4115, 0.505, 0.1335], ["H", "2i", 0.4578, 0.8196, 0.7044], ["H", "2i", 0.4262, 0.2219, 0.7912], ["H", "2i", 0.4645, 0.4621, 0.4218], ["O", "2i", 0.2961, 0.1687, 0.4784], ["N", "2i", 0.2304, 0.0078, 0.594], ["Br", "2i", 0.0894, 0.8148, 0.0637]], "relaxed_in": "r²SCAN+rVV10", "starting_structure": "a measured one from the Crystallography Open Database"}, "ground_state": {"method": "r²SCAN+rVV10", "program": "dft", "energy_above_hull_meV_per_atom": 201, "magnetic_order": "none"}, "notes_on_the_results": {"notes": ["Electrons, whose edge lies at Γ: 2.93 mₑ at 4° from a, 9.02 at 3° from b and 160 at 2° from the normal to the ab plane, with a harmonic mean of 6.54. Their density-of-states mass, with all bands and valleys, is 4.46 mₑ. At the edge's own wavevector, the next band lies 0.20 eV higher. Among the states within 0.1 eV of the edge, that vertical distance falls to about 0.12 eV."], "on_the_method": {"known_error": "We have no test on crystals of molecules or on bands as narrow as its electrons' and holes', whose masses depend strongly on the functional, and whose real carriers often hop as small polarons."}}, "run_times": {"this_property": ["r²SCAN+rVV10 single point with band energies, 4 runs (62 atoms, 20 k-points): from 24 s (bands at 43 k-points) to 65 s (bands at 320 k-points) on 16 vCPUs (Intel Xeon), summing to 3.4 min.", "BoltzTraP2, band interpolation and Boltzmann transport (62 atoms, 5 bands, 157 irreducible k-points): 2 s on 4 vCPUs (AMD EPYC).", "Together these used 55 vCPU-minutes."]}}